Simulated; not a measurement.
{"material": "amorphous SiO₂/largely crystalline HfO₂ with an oxide layer of 75% Pb and 25% Cs", "family": "dipole layers between amorphous silica and largely crystalline hafnia", "design": {"dopant": "Cs", "codopant": "Pb", "share": 75}, "added_cations_1e14_per_cm2": {"Cs": 1.81, "Pb": 5.44}, "method": "Learned potentials made this structure. NEP89 quenched the two films, and PET-MAD relaxed them, and then, with every mass set to 25 u, melted the middle of the stack at 5000 K, held it at 3200 K for 4.5 ps, cooled it to 1400 K in 9 ps and then to 100 K, and relaxed it. r²SCAN at 500 eV (PAW, Γ point, dipole correction) then relaxed it for up to 12 steps, towards 0.12 eV/Å. Atoms tagged 0 stayed where the potentials put them, and those tagged 2 moved as one body. The undoped stacks' and crystalline oxides' values were calculated beforehand in the DFT code, with the same PAW files. A threshold shift is the vacuum step of a blank, which is the same stack with a layer of HfO₂, less this stack's.", "check_against_measurements": "This method missed its check: for six elements, differences between mean shifts were 0.32 V off, where 0.25 was allowed and predicting no change gives 0.44. That supports a large change's direction, and not its size. The other quantities are unchecked. No measured shift was compared for Cs. No measured shift was compared for Pb.", "limits": "There is no silicon channel, gate metal or fixed charge, and the layer was put at the interface by hand. The potentials have no explicit long-range electrostatics. PET-MAD's energies favour large dipoles more than r²SCAN's do, so it probably exaggerates differences between layers. The slab's free faces can set its gap. The melt's height is fixed by an assumed volume for each oxide, which the added thickness mostly repeats.", "note": "This is one small glass. Its step scatters from glass to glass by 0.6 to 1.2 V, depending on the layer, so only the mean of many is a prediction. A state's shares are as the DFT code divides it among the atoms, and another division would give other shares.", "zero_of_the_shifts": "The blank only adds HfO₂ to HfO₂, which should shift nothing, yet its vacuum step lies 0.26 ± 0.05 V from that of the stack with no layer, for an unknown cause. So the zero of these shifts is unsure by about that much, and those from the blank were mostly more negative than the measured ones.", "threshold_shift_of_all_cells_V": {"mean": -1.32, "standard_error": 0.08, "cells": 127, "mean_from_the_stack_with_no_layer": -1.052}, "r2SCAN": {"vacuum_step_hafnia_less_silica_eV": -1.244, "slab_gap_eV": 3.403, "highest_filled_state_shares": {"O": 0.8, "Si": 0.02, "Hf": 0.02, "Cs": 0.01, "Pb": 0.15}, "lowest_empty_state_shares": {"O": 0.38, "Si": 0.02, "Hf": 0.03, "Cs": 0.01, "Pb": 0.56}, "threshold_shift_V": 0.246, "largest_force_left_eV_per_angstrom": 0.234, "dopants": {"Cs": {"effective_coordination_number": 7.56, "oxygen_bond_angstrom": 3.218, "share_of_its_oxygens_on_Si": 0.71, "share_of_its_oxygens_on_Hf": 0.47}, "Pb": {"effective_coordination_number": 4.01, "oxygen_bond_angstrom": 2.387, "share_of_its_oxygens_on_Si": 0.42, "share_of_its_oxygens_on_Hf": 0.79}}, "Si_O_Si_bridges": 41, "oxygens_on_one_Si": 14, "O_O_bonds": 0}, "structure_from_the_learned_potentials": {"cell_angstrom": [10.5, 10.5, 30.0], "elements": "O O Si Si Si Si O Si O O O Si O O O O O O O O Si Si Si Si O O O O O O O Si O O O O O O Si O Si O O O Si Si Si Si O O Si Si Si O O O Si O O O O O O Si Si Si O O O O O O Hf O O O Hf O Hf O O Hf Hf O Hf O O O O Hf O Hf Hf O O O O O O O O O O O O O O O O Hf O O Hf Hf O Hf O O O O Hf Hf Hf O Hf Hf Hf Hf O O O O O O Hf O O O O Hf Hf O O Hf O O O Cs O O Cs Pb Pb Pb O O Pb Pb Pb", "tags": "010000111110011101010010010000100010011011011011111011111011000100110000112111222221222122211122112221212111111212222112121212211211222112112121111111111111111", "positions_angstrom": [[1.488, 1.186, 7.021], [3.22, 1.249, 10.03], [5.208, 3.607, 6.365], [2.001, 6.512, 8.586], [0.108, 1.765, 7.715], [2.524, 10.424, 6.795], [8.289, 5.343, 11.53], [7.989, 1.136, 14.235], [2.588, 3.38, 11.183], [5.639, 9.534, 12.831], [8.909, 2.78, 11.157], [10.142, 4.735, 8.015], [2.964, 9.984, 8.314], [0.029, 8.063, 16.003], [4.758, 9.735, 10.334], [9.125, 0.991, 13.046], [0.076, 7.246, 5.221], [6.114, 6.459, 15.653], [6.92, 10.474, 6.233], [10.237, 7.006, 18.204], [5.449, 0.636, 6.567], [6.545, 5.991, 6.506], [3.858, 4.394, 11.599], [3.738, 6.014, 6.23], [5.057, 3.62, 7.981], [6.781, 3.871, 9.915], [7.717, 6.801, 5.751], [5.443, 2.107, 5.888], [2.614, 6.814, 5.397], [1.752, 9.341, 5.863], [2.217, 7.111, 10.023], [5.653, 4.68, 9.044], [9.348, 0.839, 7.206], [1.266, 7.563, 7.59], [7.179, 8.832, 10.839], [9.539, 5.99, 7.195], [3.376, 6.123, 7.815], [2.457, 8.322, 12.451], [8.268, 4.132, 10.504], [9.103, 8.836, 6.336], [5.663, 8.882, 11.366], [0.732, 2.028, 9.236], [10.342, 3.314, 7.235], [9.611, 8.188, 10.319], [6.013, 3.472, 13.96], [9.23, 7.217, 6.15], [1.853, 2.084, 10.454], [9.358, 7.241, 16.803], [4.522, 4.916, 10.204], [9.162, 4.452, 9.217], [9.602, 1.389, 11.557], [4.172, 0.146, 9.192], [3.653, 7.262, 12.52], [7.23, 4.574, 14.105], [7.708, 7.196, 13.88], [3.234, 5.67, 12.41], [7.486, 5.938, 14.932], [7.96, 9.428, 8.43], [0.794, 1.493, 11.611], [9.103, 0.246, 10.492], [6.523, 4.466, 5.939], [3.907, 4.44, 5.802], [3.986, 0.092, 6.048], [8.483, 9.302, 9.99], [1.427, 7.761, 5.973], [8.323, 10.082, 7.004], [4.919, 7.451, 11.478], [4.922, 3.71, 12.691], [5.176, 6.732, 6.04], [1.083, 5.178, 8.626], [6.45, 5.825, 8.157], [5.37, 0.556, 8.187], [3.956, 9.992, 17.184], [9.605, 8.125, 20.809], [7.449, 4.263, 22.956], [7.483, 10.114, 14.631], [1.21, 8.712, 17.47], [1.677, 8.082, 19.952], [7.45, 8.044, 24.335], [0.454, 6.797, 22.754], [3.95, 4.268, 22.966], [5.7, 5.379, 23.24], [3.948, 8.046, 24.341], [3.05, 7.926, 17.134], [5.7, 0.135, 23.248], [0.45, 4.268, 22.966], [9.199, 1.498, 24.728], [9.333, 5.191, 21.051], [2.199, 1.502, 24.735], [3.949, 2.798, 24.359], [5.7, 1.5, 24.726], [0.254, 6.446, 20.212], [7.461, 8.201, 20.832], [2.133, 0.138, 21.143], [2.2, 9.195, 24.772], [2.2, 3.947, 24.779], [9.284, 0.401, 21.152], [0.227, 10.07, 18.628], [9.196, 3.943, 24.777], [0.452, 9.522, 22.956], [3.942, 1.549, 22.772], [5.64, 0.327, 21.271], [2.198, 6.752, 24.719], [5.47, 8.078, 20.808], [7.448, 1.545, 22.77], [3.599, 3.941, 17.7], [3.843, 10.076, 19.132], [5.779, 5.048, 21.172], [7.642, 6.664, 19.621], [7.319, 4.702, 20.098], [4.821, 1.217, 16.821], [3.938, 6.798, 22.755], [6.208, 8.505, 14.472], [0.452, 8.045, 24.34], [5.702, 9.191, 24.767], [2.2, 0.141, 23.253], [7.45, 9.518, 22.949], [6.535, 4.505, 18.251], [4.346, 7.488, 14.014], [3.948, 9.522, 22.956], [2.855, 4.552, 19.472], [0.449, 2.798, 24.36], [3.943, 1.073, 20.463], [9.201, 6.748, 24.708], [0.373, 9.716, 20.523], [9.2, 5.378, 23.24], [2.199, 5.385, 23.244], [3.599, 7.465, 20.735], [8.25, 2.848, 20.081], [5.703, 3.944, 24.778], [5.503, 9.121, 16.217], [2.173, 5.772, 21.13], [5.698, 6.751, 24.706], [0.451, 1.55, 22.773], [7.45, 2.796, 24.356], [8.042, 8.15, 17.002], [3.947, 6.259, 19.299], [9.198, 9.188, 24.765], [5.271, 3.524, 15.396], [7.302, 1.115, 20.484], [9.201, 0.135, 23.249], [2.097, 10.298, 16.581], [7.448, 6.791, 22.752], [5.298, 3.06, 17.428], [7.457, 9.799, 19.634], [0.942, 4.775, 19.107], [5.673, 1.985, 19.352], [0.529, 2.472, 16.788], [2.932, 2.765, 20.251], [6.717, 2.031, 13.65], [3.365, 0.765, 13.594], [6.039, 7.037, 17.995], [9.541, 6.86, 12.266], [1.437, 9.022, 10.585], [8.556, 1.715, 15.609], [8.791, 5.908, 15.957], [7.609, 10.426, 17.025], [0.004, 2.904, 20.742], [3.632, 6.183, 15.735]]}, "structure_after_r2SCAN": {"cell_angstrom": [10.5, 10.5, 30.0], "elements": "O O Si Si Si Si O Si O O O Si O O O O O O O O Si Si Si Si O O O O O O O Si O O O O O O Si O Si O O O Si Si Si Si O O Si Si Si O O O Si O O O O O O Si Si Si O O O O O O Hf O O O Hf O Hf O O Hf Hf O Hf O O O O Hf O Hf Hf O O O O O O O O O O O O O O O O Hf O O Hf Hf O Hf O O O O Hf Hf Hf O Hf Hf Hf Hf O O O O O O Hf O O O O Hf Hf O O Hf O O O Cs O O Cs Pb Pb Pb O O Pb Pb Pb", "tags": "010000111110011101010010010000100010011011011011111011111011000100110000112111222221222122211122112221212111111212222112121212211211222112112121111111111111111", "positions_angstrom": [[1.488, 1.186, 7.021], [3.164, 1.22, 10.045], [5.208, 3.607, 6.365], [2.001, 6.512, 8.586], [0.108, 1.765, 7.715], [2.524, 10.424, 6.795], [8.562, 5.205, 11.647], [7.753, 0.971, 14.123], [2.356, 3.412, 11.015], [5.588, 9.382, 12.802], [8.833, 2.664, 11.062], [10.142, 4.735, 8.015], [2.964, 9.984, 8.314], [-0.488, 7.598, 15.632], [4.804, 9.788, 10.342], [9.017, 0.951, 13.05], [0.076, 7.246, 5.221], [5.627, 6.12, 15.365], [6.92, 10.474, 6.233], [9.435, 6.753, 17.882], [5.449, 0.636, 6.567], [6.545, 5.991, 6.506], [3.673, 4.322, 11.437], [3.738, 6.014, 6.23], [5.057, 3.62, 7.981], [6.773, 3.994, 10.014], [7.717, 6.801, 5.751], [5.443, 2.107, 5.888], [2.614, 6.814, 5.397], [1.752, 9.341, 5.863], [2.232, 7.128, 10.005], [5.653, 4.68, 9.044], [9.348, 0.839, 7.206], [1.266, 7.563, 7.59], [7.145, 8.656, 10.797], [9.539, 5.99, 7.195], [3.376, 6.123, 7.815], [2.249, 8.262, 12.324], [8.313, 4.114, 10.529], [9.103, 8.836, 6.336], [5.624, 8.8, 11.323], [0.636, 1.939, 9.244], [10.342, 3.314, 7.235], [9.59, 8.096, 10.241], [5.677, 3.124, 13.687], [9.23, 7.217, 6.15], [1.756, 2.011, 10.431], [8.737, 6.916, 16.408], [4.43, 4.878, 10.117], [9.134, 4.431, 9.191], [9.516, 1.308, 11.554], [4.172, 0.146, 9.192], [3.486, 7.234, 12.32], [6.796, 4.292, 13.761], [7.3, 6.924, 13.65], [3.122, 5.61, 12.284], [6.99, 5.63, 14.617], [7.96, 9.428, 8.43], [0.71, 1.416, 11.61], [9.035, 0.12, 10.548], [6.523, 4.466, 5.939], [3.907, 4.44, 5.802], [3.986, 0.092, 6.048], [8.445, 9.201, 9.975], [1.427, 7.761, 5.973], [8.323, 10.082, 7.004], [4.764, 7.429, 11.303], [4.61, 3.42, 12.449], [5.176, 6.732, 6.04], [1.083, 5.178, 8.626], [6.45, 5.825, 8.157], [5.37, 0.556, 8.187], [3.27, 9.699, 16.862], [8.802, 7.858, 20.416], [6.605, 3.992, 22.513], [7.387, 9.92, 14.53], [0.599, 8.308, 17.149], [0.863, 7.848, 19.45], [6.606, 7.773, 23.892], [-0.39, 6.527, 22.31], [3.106, 3.998, 22.522], [4.856, 5.109, 22.796], [3.104, 7.776, 23.897], [2.459, 7.606, 16.696], [4.856, -0.135, 22.804], [-0.394, 3.997, 22.522], [8.355, 1.228, 24.284], [8.528, 4.909, 20.622], [1.354, 1.232, 24.292], [3.105, 2.528, 23.916], [4.856, 1.23, 24.282], [-0.543, 6.167, 19.825], [6.657, 7.925, 20.456], [1.282, -0.119, 20.692], [1.356, 8.925, 24.328], [1.355, 3.677, 24.335], [8.454, 0.129, 20.691], [-0.668, 9.706, 18.137], [8.352, 3.673, 24.334], [-0.392, 9.251, 22.512], [3.098, 1.279, 22.329], [4.797, 0.083, 20.836], [1.354, 6.482, 24.275], [4.679, 7.823, 20.478], [6.604, 1.275, 22.327], [2.896, 3.884, 17.244], [3.057, 9.653, 18.821], [4.916, 4.74, 20.737], [6.828, 6.395, 19.244], [6.506, 4.43, 19.724], [3.539, 1.109, 16.512], [3.094, 6.527, 22.311], [6.013, 8.355, 14.499], [-0.393, 7.775, 23.897], [4.858, 8.92, 24.324], [1.356, -0.13, 22.81], [6.606, 9.247, 22.506], [5.708, 4.258, 17.912], [4.118, 7.462, 13.832], [3.104, 9.252, 22.512], [2.094, 4.343, 19.039], [-0.395, 2.528, 23.916], [3.093, 0.774, 20.036], [8.357, 6.478, 24.264], [-0.482, 9.445, 20.058], [8.356, 5.108, 22.796], [1.355, 5.115, 22.801], [2.8, 7.299, 20.322], [7.424, 2.572, 19.682], [4.859, 3.674, 24.334], [4.98, 9.095, 16.018], [1.36, 5.548, 20.693], [4.854, 6.48, 24.262], [-0.393, 1.28, 22.329], [6.605, 2.526, 23.912], [7.451, 7.917, 16.373], [3.186, 6.067, 18.936], [8.354, 8.918, 24.322], [4.88, 3.092, 15.09], [6.458, 0.832, 20.037], [8.357, -0.136, 22.805], [1.358, 9.902, 16.29], [6.604, 6.521, 22.308], [4.496, 2.782, 17.064], [6.622, 9.495, 19.232], [0.175, 4.514, 18.692], [4.888, 1.659, 18.878], [0.406, 2.291, 15.973], [2.186, 2.501, 19.702], [6.459, 1.723, 13.399], [3.224, 0.53, 13.442], [5.216, 6.706, 17.655], [9.352, 6.993, 12.402], [1.291, 9.006, 10.453], [8.18, 1.643, 15.499], [8.247, 5.52, 15.683], [7.662, 10.215, 16.936], [-0.822, 2.639, 20.227], [3.11, 5.974, 15.191]]}, "run_times": ["melt and quench of 2 cells with the learned potential PET-MAD, 64 runs (159 atoms): 3,173 to 6,071 s each on 4 vCPUs (AMD EPYC).", "r²SCAN relaxation, 127 runs (159 atoms): 117 to 1,198 s each on 16 vCPUs (AMD EPYC, Intel Xeon).", "HSE06 single point, 4 runs (159 atoms): 474 to 796 s each on 16 vCPUs (AMD EPYC, Intel Xeon)."]}